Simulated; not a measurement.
{"formula": "Ba2Ti3O8", "space_group": "C2/m", "property": "refractive index and optical absorption", "method": {"name": "r²SCAN by independent particles, moved to HSE06's gap, without excitons, local fields, phonons or spin–orbit coupling", "program": "dft", "known_error": "In our tests on 54 crystals with direct gaps over 1.2 eV, it missed the refractive index measured below the gap by 3% on average, while Abbe numbers were about a quarter too high, and absorption near the edge was often only half the measured."}, "notes": ["The onsets share the error of HSE06's gap. In our tests on 35 oxides of early transition metals to which it gave over 4 eV, HSE06's gap was always wider than the measured one, mostly an edge of absorption, by 1.0 eV on average.", "The remaining notes are on the crystal's structure and ground state.", "In a wide-gap oxide of Ti, V, Nb, Ta, Mo or W, the gap in r²SCAN is typically 0 to 15% below the measured edge of absorption, by our tests."], "structure": {"cell": {"a": 12.451, "b": 6.184, "c": 5.179, "beta": 109.71}, "sites": [["Ba", "4i", 0.2776, 0, 0.8266], ["Ti", "2a", 0, 0, 0], ["Ti", "4h", 0, 0.264, 0.5], ["O", "4i", 0.09, 0, 0.3957], ["O", "4i", 0.4026, 0, 0.5192], ["O", "8j", 0.0881, 0.2157, 0.8802]], "relaxed_in": "r²SCAN", "starting_structure": "a calculated one from the Alexandria database"}, "values": {"refractive_index_at_long_wavelengths": 2.06, "electronic_permittivity": 4.25, "refractive_index_at_589_nm": 2.12, "refractive_index_at_589_nm_by_polarisation": {"at 4° from a": 2.04, "along b": 2.14, "nearly perpendicular to the ab plane": 2.17}, "birefringence_at_long_wavelengths": 0.113, "birefringence_at_589_nm": 0.128, "abbe_number": 26, "onset_of_direct_absorption_at_1_per_μm_eV": 4.61, "onset_above_band_gap_eV": 0.29, "onset_of_direct_absorption_at_10_per_μm_eV": 4.77, "direct_absorption_at_589_nm_per_μm": 0, "efficiency_of_an_ideal_solar_cell_0.5_μm_thick_by_direct_absorption_percent": 0.0}, "ground_state": {"method": "r²SCAN", "program": "dft", "energy_above_hull_meV_per_atom": 77, "magnetic_order": "none"}, "notes_on_the_results": {"notes": ["Every transition is moved up by 1.24 eV, which makes the least direct gap 4.36 eV, as in HSE06. The band gap in HSE06 is 4.32 eV, and without phonons nothing is absorbed between the two.", "The transition across r²SCAN's least direct gap, at Γ, is forbidden or nearly so: its Kane energy 2|p|²/m is under 0.01 eV. The first transition at that point whose mean Kane energy is 1 eV or more lies 1.09 eV higher.", "Some polarisation reaches 1 per μm at 4.59 eV, and at 4.72 eV all of them do, a spread of 0.13 eV. The first polarisation lies along b and the last nearly perpendicular to the bc plane, 90° apart.", "Up to 11 eV, the mean ε₂, smoothed, has peaks of 5.9 at 5.8 eV and 6.2 at 8.2 eV."]}, "run_times": {"this_property": ["HSE06 single point with band energies (13 atoms, 30 k-points, bands at 6 k-points): 14 s on 16 vCPUs (AMD EPYC).", "r²SCAN single point with independent-particle optics, 2 runs (13 atoms, 96 k-points): 13 s (1 k-point for the optics, 47 empty bands) and 7.8 min (66 empty bands) on 4 vCPUs (AMD EPYC).", "Together these used 36 vCPU-minutes."]}}